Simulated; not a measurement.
{"film": "amorphous In–Ga–Zn oxide (In:Ga:Zn = 10:1:1)", "defect": "an oxygen vacancy", "method": "Plane-wave PAW DFT in VASP 6.6.1, with the potentials In_d, Ga_d_GW, Zn, O and H, at 450 eV, in a periodic amorphous cell of about 72 metal atoms, made self-consistent at the one k-point (¼, ¼, ¼). Each run begins with a rough one in PBEsol, which in a charged cell gives a BRMIX warning, as it starts from neutral atoms. Every run is a single point at a structure that r²SCAN relaxed in our DFT code, in a cell that a learned potential had quenched. A defect's structure is a minimum from a search about one site. It needn't be the lowest there, nor its charge the stable one. The cell has one defect for about 100 O, and a uniform background cancels any charge. Its O are matched to the perfect film's by the least movement, which also names any vacant site, and a distance from the defect is from the nearest of that site and its H. r²SCAN and LAK are meta-GGAs, and HSE06 is a screened hybrid. A hyperfine coupling, as ESR or ENDOR sees it, is between the cell's one unpaired electron and a nucleus, with the atoms at rest, scalar relativity and no spin–orbit coupling. It has an isotropic (Fermi contact) part and a dipolar one, and its principal values include both. The core's polarisation is included for O, and left out for the metals. The nuclear g-factors are 5.586 for ¹H, −0.758 for ¹⁷O, 1.231 for ¹¹⁵In, 1.344 for ⁶⁹Ga and 0.350 for ⁶⁷Zn, from PySCF's table. An atom's spin is that within its own sphere, so the atoms' spins add up to less than one, and H's small sphere holds only about 37% of a neutral H atom's. The spread is the share of the atoms over which the spin lies, by the participation ratio of their spins' sizes. The pattern's standard deviation is that in field of all the ESR lines together, resolved splittings included, from the couplings of all the cell's In, Ga and H, taken as those isotopes, over all directions, at a g of 2 and in a much greater field. It isn't one line's width, and where one nucleus gives most of it, ESR may see separate lines. In, Ga and Zn count as bonded to O within 2.65, 2.35 and 2.5 Å, and to H within 2.45, 2.2 and 2.25, and H to O within 1.3.", "film's_making": "The film is modelled by 7 cubic, periodic and stoichiometric cells of 177 atoms, with no surface and no hydrogen of their own. A learned potential cooled each from a melt, at 30 K/ps from 1,900 to 700 K, at no pressure. Most compositions were cooled more slowly, but those like this one then tend to crystallise. 1 more of this film's cells was dropped for beginning to crystallise. r²SCAN relaxed the cells to zero pressure, though a cube keeps a shear stress of about 1 GPa, and aged them: it put a vacancy (neutral, and +2) or a proton at each O, or a hydride beside each metal atom, relaxed, undid that and relaxed again, and kept any form that was over 0.04 eV lower with no O–O or metal–metal bond. A wider search can still find lower ones. A sputtered or ALD film isn't made so, and its structure may differ.", "known_errors": "Such a form is almost never the stable one, and many sites have none. Of about 2,100, 99% lay over the mean of the two neighbouring charges in HSE06, and a neutral H atom by 1.7 to 3.2 eV. In eight small radicals in r²SCAN, each element's largest principal values were on average within 3% of those of PySCF with all electrons. In another, whose spin lies in a p orbital of O, r²SCAN's isotropic part there was 50% too large, and HSE06's 4%. At a Zn with spin in its d shell, the core's term that is left out can exceed the isotropic coupling. In six defects' cells in r²SCAN, four k-points moved the largest isotropic coupling by at most 3%, though in three the gap closed, so a larger cell, which wasn't tried, might not hold the electron so. LAK's and HSE06's values are at r²SCAN's structure, and would differ at their own. No second code has repeated a film.", "lab_check": "Against the largest principal values at ten nuclei, of interstitial Zn in ZnSe, H in CaF₂, muonium in MgO and the radicals ZnH, GaO and InO, HSE06's median miss was 5%, with eight within 30%, which passes our bars of 15% and three quarters. r²SCAN's was 5%, and LAK's 6%. But the only Ga and In among them, in GaO and InO, were 46 and 68% too small in HSE06, 30 and 44% in r²SCAN, and 10 and 12% in LAK. We found no measured coupling of a vacancy, or in a film.", "series": "Hyperfine couplings: oxygen vacancies in amorphous In–Ga–Zn oxide (In:Ga:Zn = 10:1:1)", "cell": {"name": "cell 3, site 85", "atoms_with_no_defect": "In60 Ga6 Zn6 O105", "side_Å": 13.24, "film's_density_g/cm³": 6.57}, "charge": "+1", "metals_about_the_vacant_site_in_the_perfect_film": "In3", "atoms_within_4_Å_of_the_defect_or_described_below,_by_their_numbers_in_this_cell,_xyz_in_Å": "the vacant site: 0.00 0.00 0.00; In 28: 1.18 0.70 0.99; In 18: -0.98 1.23 -1.32; O 105: 0.24 -0.78 2.10; O 132: 0.01 -0.17 -2.66; In 3: 0.69 -1.93 -1.75; O 175: -2.61 -1.17 0.40; In 5: -1.89 -0.49 2.25; O 152: 1.78 -2.42 -0.05; O 88: -1.64 2.77 -0.13; O 118: 0.53 2.45 -2.09; O 94: 0.93 2.57 1.88; O 79: 3.18 0.16 1.03; O 114: -1.32 -2.54 -1.95; O 96: 2.63 -0.94 -2.09; In 14: 0.98 -2.81 1.82; O 171: -2.62 0.33 -2.30; In 41: 1.86 0.75 -3.28; Zn 71: -3.80 -0.52 -1.01; In 49: -0.06 3.64 -3.73; In 56: -2.98 4.23 -1.01", "about_this_form": ["This form is a minimum in r²SCAN, but not in HSE06. Relaxing it in HSE06 in our DFT code led to another structure, with a move of 0.9 Å and a formation energy about 0.6 eV lower, whose highest electron lies in the conduction band. All values here, HSE06's included, are at r²SCAN's structure.", "The perfect film here is a lower form of the cell, to which the search for this defect led."], "electrons": "one more than O²⁻, OH⁻, H⁻ and H₂ need", "spin's_spread": {"r²SCAN": 0.049, "LAK": 0.045, "HSE06": 0.04}, "atom_with_the_most_spin_in_its_sphere": {"r²SCAN": "In 28", "LAK": "In 28", "HSE06": "In 28"}, "nuclei,_which_are_any_H_and_the_atoms_with_the_most_spin_or_contact_density": [{"nucleus": "¹¹⁵In of atom 28", "neighbours": "O at 2.07, 2.08 and 2.09 Å; nearest metal In at 3.20 Å", "from_the_defect_Å": 1.69, "in_the_perfect_film": "O at 2.06, 2.10, 2.13, 2.13 and 2.25 Å; nearest metal In at 3.19 Å", "moved_from_there_Å": 0.6, "spin_in_s,_p_and_d": {"r²SCAN": "0.093 0.087 0.005", "LAK": "0.102 0.096 0.001", "HSE06": "0.109 0.086 0.007"}, "isotropic_coupling_MHz": {"r²SCAN": 2895, "LAK": 3050, "HSE06": 3048}, "principal_values_MHz": {"r²SCAN": [2801, 2803, 3082], "LAK": [2947, 2951, 3253], "HSE06": [2946, 2951, 3247]}}, {"nucleus": "¹⁷O of atom 105", "neighbours_(and_how_many_O_each_metal_has)": "In at 2.08 Å (3 O), In at 2.16 Å (5 O), In at 2.18 Å (5 O), In at 2.60 Å (6 O)", "from_the_defect_Å": 2.26, "in_the_perfect_film": "In at 2.13 Å (5 O), In at 2.14 Å (5 O), In at 2.16 Å (5 O), In at 2.22 Å (6 O)", "moved_from_there_Å": 0.45, "spin_in_s,_p_and_d": {"r²SCAN": "0.004 0.080 0.000", "LAK": "0.005 0.083 0.000", "HSE06": "0.005 0.080 0.000"}, "isotropic_coupling_MHz": {"r²SCAN": -35.7, "LAK": -39.0, "HSE06": -35.9}, "principal_values_MHz": {"r²SCAN": [-20.0, -20.5, -66.5], "LAK": [-23.9, -24.6, -68.4], "HSE06": [-19.9, -20.5, -67.2]}}, {"nucleus": "¹⁷O of atom 94", "neighbours_(and_how_many_O_each_metal_has)": "In at 2.09 Å (3 O), In at 2.20 Å (5 O), In at 2.27 Å (6 O), In at 2.31 Å (6 O)", "from_the_defect_Å": 3.32, "in_the_perfect_film": "In at 2.13 Å (5 O), In at 2.17 Å (5 O), In at 2.22 Å (6 O), In at 2.32 Å (6 O)", "moved_from_there_Å": 0.12, "spin_in_s,_p_and_d": {"r²SCAN": "0.004 0.059 0.000", "LAK": "0.004 0.061 0.000", "HSE06": "0.004 0.058 0.000"}, "isotropic_coupling_MHz": {"r²SCAN": -34.6, "LAK": -37.6, "HSE06": -35.6}, "principal_values_MHz": {"r²SCAN": [-22.8, -23.0, -58.0], "LAK": [-26.2, -26.6, -59.8], "HSE06": [-23.8, -24.1, -58.9]}}, {"nucleus": "¹¹⁵In of atom 18", "neighbours": "O at 2.06, 2.09, 2.10 and 2.18 Å; nearest metal In at 3.20 Å", "from_the_defect_Å": 2.05, "in_the_perfect_film": "O at 2.06, 2.07, 2.10, 2.18 and 2.27 Å; nearest metal In at 3.25 Å", "moved_from_there_Å": 0.03, "spin_in_s,_p_and_d": {"r²SCAN": "0.012 0.030 0.013", "LAK": "0.009 0.032 0.012", "HSE06": "0.015 0.031 0.013"}, "isotropic_coupling_MHz": {"r²SCAN": 322, "LAK": 265, "HSE06": 375}, "principal_values_MHz": {"r²SCAN": [281, 286, 400], "LAK": [221, 226, 348], "HSE06": [332, 336, 459]}}, {"nucleus": "¹¹⁵In of atom 49", "neighbours": "O at 2.10, 2.11, 2.12, 2.20, 2.30 and 2.39 Å; nearest metal In at 3.15 Å", "from_the_defect_Å": 5.21, "in_the_perfect_film": "O at 2.10, 2.11, 2.11, 2.17, 2.30 and 2.34 Å; nearest metal In at 3.19 Å", "moved_from_there_Å": 0.06, "spin_in_s,_p_and_d": {"r²SCAN": "0.002 0.002 0.001", "LAK": "0.002 0.002 0.001", "HSE06": "0.002 0.002 0.001"}, "isotropic_coupling_MHz": {"r²SCAN": 65.0, "LAK": 61.7, "HSE06": 58.4}, "principal_values_MHz": {"r²SCAN": [62.3, 63.0, 69.7], "LAK": [58.7, 59.3, 67.0], "HSE06": [55.9, 56.3, 62.9]}}, {"nucleus": "¹¹⁵In of atom 56", "neighbours": "O at 2.15, 2.17, 2.17, 2.19, 2.20 and 2.26 Å; nearest metal Ga at 3.02 Å", "from_the_defect_Å": 5.28, "in_the_perfect_film": "O at 2.12, 2.14, 2.16, 2.18, 2.24 and 2.29 Å; nearest metal Ga at 3.04 Å", "moved_from_there_Å": 0.03, "spin_in_s,_p_and_d": {"r²SCAN": "0.001 0.001 0.001", "LAK": "0.001 0.002 0.001", "HSE06": "0.001 0.001 0.001"}, "isotropic_coupling_MHz": {"r²SCAN": 36.0, "LAK": 33.3, "HSE06": 31.6}, "principal_values_MHz": {"r²SCAN": [33.4, 33.8, 40.8], "LAK": [30.5, 30.9, 38.5], "HSE06": [29.1, 29.4, 36.2]}}], "ESR_pattern's_standard_deviation_mT": {"whole": {"r²SCAN": 299.4, "LAK": 314.7, "HSE06": 315.7}, "without_the_nucleus_that_adds_most": {"r²SCAN": 35.0, "LAK": 29.5, "HSE06": 40.0}}, "run_times": ["r²SCAN single point with spin, and hyperfine couplings, in VASP (176 atoms): 2,354 s on 16 vCPUs (AMD EPYC).", "LAK single point with spin, and hyperfine couplings, in VASP (176 atoms): 3,135 s on 16 vCPUs (AMD EPYC).", "HSE06 single point with spin, and hyperfine couplings, in VASP (176 atoms): 4,098 s on 32 vCPUs (Intel Xeon)."]}